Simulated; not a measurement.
{"formula": "V2CoNiIr2Al2", "space_group": "P-4m2", "property": "plasma frequency and Fermi velocity", "method": {"name": "r²SCAN", "program": "The DFT code and BoltzTraP2 26.3.1", "known_error": "In our tests on 28 metals, its plasma frequencies missed the measured ones by 13% in the median and were mostly too high, most of all in the magnets Fe and FeSn, at 1.7 and 2.6 times the measured."}, "notes": ["BoltzTraP2 interpolated the bands from 189 irreducible k-points. The sums over the Fermi surface are at 300 K, without spin–orbit coupling. The plasma frequency is Drude's, unscreened. All electrons are taken to have one mean free path λ, which isn't calculated. Correlations that make electrons heavier are left out.", "These are the figures of the magnetic order that is given, and can change much with that order.", "The remaining notes are on the crystal's structure and ground state.", "r²SCAN puts the magnetic metals Cr, Fe and Co too low in energy beside many of their compounds, so one that has been made can seem unstable, most of all where that element is among its competing phases.", "r²SCAN can give a metal moments that are too large, or that the real one lacks, and can choose the wrong order."], "structure": {"cell": {"a": 4.142, "c": 6.044}, "sites": [["V", "2g", 0, 0.5, 0.2455], ["Co", "1a", 0, 0, 0], ["Ni", "1c", 0.5, 0.5, 0.5], ["Ir", "1b", 0.5, 0.5, 0], ["Ir", "1d", 0, 0, 0.5], ["Al", "2g", 0, 0.5, 0.7499]], "relaxed_in": "r²SCAN", "starting_structure": "a calculated one from the Open Quantum Materials Database"}, "values": {"plasma_frequency_eV": 2.85, "rms_fermi_velocity_1e5_m_per_s": 2.73, "resistivity_times_mean_free_path_1e-16_ohm_m2": 19.2, "lowest_plasma_frequency_eV": 2.57, "highest_plasma_frequency_eV": 3.35, "resistivity_times_mean_free_path_along_best_axis_1e-16_ohm_m2": 14.5, "resistivity_times_mean_free_path_along_worst_axis_1e-16_ohm_m2": 22.8, "spin_polarisation_of_current_percent": 32}, "ground_state": {"method": "r²SCAN", "program": "dft", "energy_above_hull_meV_per_atom": 19, "magnetic_order": "ferromagnetic"}, "notes_on_the_results": {"notes": ["The plasma frequency is 2.57 eV in the ab plane and 3.35 along c, with a root mean square of 2.85.", "The resistivity times λ is 22.8 × 10⁻¹⁶ Ω m² in the ab plane and 14.5 along c, with a harmonic mean of 19.2.", "The mean plasma frequency is 2.32 eV for the majority spin and 1.67 eV for the minority spin, which add in squares. In these sums the two spins have 0.36 and 0.18 states per eV and atom, with root-mean-square velocities of 2.71 and 2.79 × 10⁵ m/s. With one relaxation time, the current's spin polarisation is 32%, in favour of the majority spin."]}, "run_times": {"this_property": ["r²SCAN single point with band energies, 3 runs (8 atoms, 864 k-points, spin-polarised): from 17 s (bands at 84 k-points) to 27 s (bands at 320 k-points) on 16 vCPUs (AMD EPYC), summing to 63 s.", "BoltzTraP2, band interpolation and Boltzmann transport, 2 runs (8 atoms, 16 bands): 6 s (84 irreducible k-points) and 6 s (189 irreducible k-points) on 4 vCPUs (AMD EPYC).", "Together these used 18 vCPU-minutes."]}}